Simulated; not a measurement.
{"material": "Hg₀.₀₆₂₅Cd₀.₅Mg₀.₄₃₇₅S₀.₁₂₅Se₀.₇₅Te₀.₁₂₅/In₀.₀₆₂₅Ga₀.₉₃₇₅As₀.₆₈₇₅Sb₀.₃₁₂₅ on GaAs₀.₃₇₅Sb₀.₆₂₅(110)", "family": "junctions between semiconductors of different families", "design": {"substrate": "GaAs0.375Sb0.625", "face": "110", "first": "Hg0.0625Cd0.5Mg0.4375S0.125Se0.75Te0.125", "second": "In0.0625Ga0.9375As0.6875Sb0.3125"}, "junction": "Hg₀.₀₆₂₅Cd₀.₅Mg₀.₄₃₇₅S₀.₁₂₅Se₀.₇₅Te₀.₁₂₅/In₀.₀₆₂₅Ga₀.₉₃₇₅As₀.₆₈₇₅Sb₀.₃₁₂₅ on GaAs₀.₃₇₅Sb₀.₆₂₅(110)", "substrate": "GaAs0.375Sb0.625", "face": "110", "method": "VASP. Each layer is strained to the substrate's lattice and relaxed in r²SCAN+rVV10. Its band edges are HSE06's, plus the shift that spin–orbit coupling gives the valence edge in r²SCAN. A superlattice of the two, relaxed in r²SCAN, lines them up. An alloy's conduction edge is the centre of its lowest unfolded valley. Its valence edge comes from the centre of its cell's three top levels, split again by the standard three-band formula, with its parents' calculated splitting under this strain and the cell's own strength of spin–orbit coupling.", "check_against_measurements": {"summary": "Against 14 measured junctions between families, the barrier for holes missed by 0.38 eV on average and by up to 0.75. Ten have germanium or its tin alloy as one side, six of them from one laboratory, and all ten steps came out too large in size. Only two join a III–V to a II–VI, and both came out about 0.2 eV too small. The other two, with silicon and copper chloride, came out 0.6 eV too small, and silicon-rich layers were left out of these rules after that was seen. Ten were measured on (001), where the offset depends on the interface's make-up, and all were calculated on (110). Barriers for electrons missed by 0.34 on average, their changes were no better than predicting none, and the gaps weren't scored.", "properties": {"barrier for holes": {"bar": "missed, with values 0.38 eV off on average against a bar of 0.34, though its error in a change is 0.17 where predicting no change has 0.49", "least_change_taken_as_resolved": "0.65 eV"}}, "failed": {"barrier for electrons": "an error in a change of 0.34 eV, against a bar of 0.17 and 0.33 for predicting no change"}}, "limits": "The atoms are at rest and the interfaces abrupt. Each layer is taken as coherent and uniform, whether or not it could be grown so. This method's gaps are mostly too small, by up to about 0.3 eV in cubic III–V compounds, 0.5 in cubic II–VI ones and 0.9 in ZnO, so it can close a narrow gap that is really open. Real interfaces between families mix and dope each other, which is left out. Against the centre of the top levels in cells of 256 atoms, in r²SCAN without spin–orbit coupling, an alloy's valence edge was mostly within 0.04 eV, but up to 0.12 too low in alloys of very unlike anions, whose highest, partly localised level lay up to 0.18 above it. The small cell also mixes the valleys, so the conduction edge can lie 0.3 eV above the cell's lowest level, and is then uncertain by about 0.1.", "definition": "A barrier is the step in energy that a carrier meets in passing from the first layer into the second, as the mean of the superlattice's two interfaces. For electrons it is the second layer's conduction edge less the first's, and for holes the first layer's valence edge less the second's.", "barriers_eV": {"HSE06": {"electrons": -0.187, "holes": -1.29}, "HSE06 with spin–orbit coupling": {"electrons": -0.187, "holes": -1.262}}, "alignment_as_calculated": "of type I, with both carriers in the second layer, though its smaller barrier is near enough to zero for the method's error to change the type", "first_layer": {"material": "Hg0.0625Cd0.5Mg0.4375S0.125Se0.75Te0.125", "cell": "one special quasirandom structure of 32 atoms", "unstrained_a_by_Vegards_law_A": 6.063, "mean_strain_in_plane_percent": -2.08, "strain_along_growth_axis_percent": 1.98, "mean_tensile_stress_in_plane_GPa": -1.4, "mean_bond_lengths_A": {"Cd–S": 2.555, "Cd–Se": 2.637, "Cd–Te": 2.77, "Hg–Se": 2.668, "Hg–Te": 2.754, "Mg–S": 2.457, "Mg–Se": 2.558, "Mg–Te": 2.724}, "band_gap_eV": {"HSE06": 1.969, "HSE06 with spin–orbit coupling": 1.841}, "HSE06_valleys_above_conduction_edge_eV": {"Γ": [0.0], "L": [1.74, 1.74, 1.55, 1.51], "X": [1.75, 1.73, 1.59], "Δ": [1.87, 1.87, 1.74]}, "splitting_of_top_two_valence_bands_from_its_parents_under_this_strain_eV": 0.114, "small_cells_own_highest_level_above_the_valence_edge_eV": 0.035, "structure_before_relaxing": {"cell_A": [[8.396, 0.0, 0.0], [0.0, 11.874, 0.0], [0.0, 0.0, 8.683]], "symbols": ["Mg", "Se", "Mg", "Se", "Mg", "Se", "Cd", "S", "Mg", "Se", "Mg", "S", "Cd", "Se", "Cd", "Te", "Mg", "Se", "Mg", "Se", "Cd", "Se", "Cd", "Se", "Cd", "Te", "Hg", "Se", "Cd", "Se", "Cd", "Se"], "positions_A": [[0.0, 0.0, 1.085], [0.0, 1.484, 3.256], [2.099, 2.968, 3.256], [2.099, 4.453, 1.085], [0.0, 0.0, 5.427], [0.0, 1.484, 7.598], [2.099, 2.968, 7.598], [2.099, 4.453, 5.427], [0.0, 5.937, 1.085], [0.0, 7.421, 3.256], [2.099, 8.906, 3.256], [2.099, 10.39, 1.085], [0.0, 5.937, 5.427], [0.0, 7.421, 7.598], [2.099, 8.906, 7.598], [2.099, 10.39, 5.427], [4.198, 0.0, 1.085], [4.198, 1.484, 3.256], [6.297, 2.968, 3.256], [6.297, 4.453, 1.085], [4.198, 0.0, 5.427], [4.198, 1.484, 7.598], [6.297, 2.968, 7.598], [6.297, 4.453, 5.427], [4.198, 5.937, 1.085], [4.198, 7.421, 3.256], [6.297, 8.906, 3.256], [6.297, 10.39, 1.085], [4.198, 5.937, 5.427], [4.198, 7.421, 7.598], [6.297, 8.906, 7.598], [6.297, 10.39, 5.427]]}, "structure_after_relaxing": {"cell_A": [[8.396, 0.0, 0.0], [0.0, 11.874, 0.0], [0.0, 0.0, 8.745]], "symbols": ["Mg", "Se", "Mg", "Se", "Mg", "Se", "Cd", "S", "Mg", "Se", "Mg", "S", "Cd", "Se", "Cd", "Te", "Mg", "Se", "Mg", "Se", "Cd", "Se", "Cd", "Se", "Cd", "Te", "Hg", "Se", "Cd", "Se", "Cd", "Se"], "positions_A": [[0.069, 0.034, 1.122], [0.018, 1.501, 3.254], [2.096, 3.016, 3.337], [2.038, 4.356, 1.129], [-0.083, 0.191, 5.448], [0.022, 1.376, 7.685], [2.077, 3.007, 7.594], [2.076, 4.335, 5.422], [0.023, 5.902, 1.091], [0.043, 7.347, 3.199], [1.934, 9.015, 3.063], [2.075, 10.484, 1.129], [0.071, 5.93, 5.444], [0.009, 7.313, 7.709], [2.084, 8.943, 7.824], [2.035, 10.366, 5.438], [4.114, -0.0, 1.144], [4.19, 1.548, 3.206], [6.312, 2.961, 3.254], [6.399, 4.376, 1.137], [4.254, 0.135, 5.445], [4.182, 1.436, 7.744], [6.325, 2.95, 7.679], [6.332, 4.342, 5.43], [4.223, 5.81, 1.021], [4.122, 7.409, 3.273], [6.353, 9.024, 3.256], [6.308, 10.53, 1.055], [4.144, 5.816, 5.549], [4.206, 7.38, 7.668], [6.329, 8.949, 7.668], [6.37, 10.455, 5.496]]}}, "second_layer": {"material": "In0.0625Ga0.9375As0.6875Sb0.3125", "cell": "one special quasirandom structure of 32 atoms", "unstrained_a_by_Vegards_law_A": 5.821, "mean_strain_in_plane_percent": 1.99, "strain_along_growth_axis_percent": -0.92, "mean_tensile_stress_in_plane_GPa": 2.7, "mean_bond_lengths_A": {"Ga–As": 2.499, "Ga–Sb": 2.632, "In–As": 2.634, "In–Sb": 2.753}, "band_gap_eV": {"HSE06": 0.491, "HSE06 with spin–orbit coupling": 0.392}, "HSE06_valleys_above_conduction_edge_eV": {"Γ": [0.0], "L": [0.48, 0.48, 0.73, 0.71], "X": [1.22, 1.21, 1.09], "Δ": [1.1, 1.1, 1.1]}, "splitting_of_top_two_valence_bands_from_its_parents_under_this_strain_eV": 0.162, "small_cells_own_highest_level_above_the_valence_edge_eV": 0.056, "structure_before_relaxing": {"cell_A": [[8.396, 0.0, 0.0], [0.0, 11.874, 0.0], [0.0, 0.0, 8.135]], "symbols": ["In", "Sb", "Ga", "Sb", "Ga", "As", "Ga", "As", "Ga", "As", "Ga", "As", "Ga", "Sb", "Ga", "As", "Ga", "As", "Ga", "Sb", "Ga", "As", "Ga", "Sb", "Ga", "As", "Ga", "As", "Ga", "As", "Ga", "As"], "positions_A": [[0.0, 0.0, 1.017], [0.0, 1.484, 3.051], [2.099, 2.968, 3.051], [2.099, 4.453, 1.017], [0.0, 0.0, 5.085], [0.0, 1.484, 7.118], [2.099, 2.968, 7.118], [2.099, 4.453, 5.085], [0.0, 5.937, 1.017], [0.0, 7.421, 3.051], [2.099, 8.906, 3.051], [2.099, 10.39, 1.017], [0.0, 5.937, 5.085], [0.0, 7.421, 7.118], [2.099, 8.906, 7.118], [2.099, 10.39, 5.085], [4.198, 0.0, 1.017], [4.198, 1.484, 3.051], [6.297, 2.968, 3.051], [6.297, 4.453, 1.017], [4.198, 0.0, 5.085], [4.198, 1.484, 7.118], [6.297, 2.968, 7.118], [6.297, 4.453, 5.085], [4.198, 5.937, 1.017], [4.198, 7.421, 3.051], [6.297, 8.906, 3.051], [6.297, 10.39, 1.017], [4.198, 5.937, 5.085], [4.198, 7.421, 7.118], [6.297, 8.906, 7.118], [6.297, 10.39, 5.085]]}, "structure_after_relaxing": {"cell_A": [[8.396, 0.0, 0.0], [0.0, 11.874, 0.0], [0.0, 0.0, 8.156]], "symbols": ["In", "Sb", "Ga", "Sb", "Ga", "As", "Ga", "As", "Ga", "As", "Ga", "As", "Ga", "Sb", "Ga", "As", "Ga", "As", "Ga", "Sb", "Ga", "As", "Ga", "Sb", "Ga", "As", "Ga", "As", "Ga", "As", "Ga", "As"], "positions_A": [[0.011, -0.133, 0.931], [0.014, 1.513, 3.137], [2.226, 2.966, 3.156], [2.134, 4.48, 1.019], [0.002, -0.115, 5.166], [0.021, 1.488, 7.033], [2.118, 2.909, 7.04], [2.151, 4.483, 5.098], [-0.001, 6.01, 1.126], [0.018, 7.505, 3.088], [2.125, 8.917, 3.083], [2.223, 10.317, 1.026], [0.096, 5.926, 5.014], [0.012, 7.503, 7.128], [2.214, 8.97, 7.122], [2.127, 10.403, 5.103], [4.177, -0.028, 1.029], [4.171, 1.412, 3.074], [6.157, 2.868, 3.068], [6.263, 4.465, 1.014], [4.194, -0.034, 5.092], [4.186, 1.42, 7.123], [6.289, 2.818, 7.112], [6.261, 4.481, 5.093], [4.198, 6.114, 1.002], [4.183, 7.483, 3.09], [6.273, 8.903, 3.098], [6.17, 10.318, 1.023], [4.118, 6.02, 5.108], [4.18, 7.493, 7.1], [6.177, 8.953, 7.104], [6.268, 10.408, 5.102]]}}, "superlattice_before_relaxing": {"cell_A": [[8.396, 0.0, 0.0], [0.0, 11.874, 0.0], [0.0, 0.0, 33.802]], "symbols": ["Mg", "Se", "Mg", "Se", "Mg", "Se", "Cd", "S", "Mg", "Se", "Mg", "S", "Cd", "Se", "Cd", "Te", "Mg", "Se", "Mg", "Se", "Cd", "Se", "Cd", "Se", "Cd", "Te", "Hg", "Se", "Cd", "Se", "Cd", "Se", "Mg", "Se", "Mg", "Se", "Mg", "Se", "Cd", "S", "Mg", "Se", "Mg", "S", "Cd", "Se", "Cd", "Te", "Mg", "Se", "Mg", "Se", "Cd", "Se", "Cd", "Se", "Cd", "Te", "Hg", "Se", "Cd", "Se", "Cd", "Se", "In", "Sb", "Ga", "Sb", "Ga", "As", "Ga", "As", "Ga", "As", "Ga", "As", "Ga", "Sb", "Ga", "As", "Ga", "As", "Ga", "Sb", "Ga", "As", "Ga", "Sb", "Ga", "As", "Ga", "As", "Ga", "As", "Ga", "As", "In", "Sb", "Ga", "Sb", "Ga", "As", "Ga", "As", "Ga", "As", "Ga", "As", "Ga", "Sb", "Ga", "As", "Ga", "As", "Ga", "Sb", "Ga", "As", "Ga", "Sb", "Ga", "As", "Ga", "As", "Ga", "As", "Ga", "As"], "positions_A": [[0.069, 0.034, 1.122], [0.018, 1.501, 3.254], [2.096, 3.016, 3.337], [2.038, 4.356, 1.129], [8.313, 0.191, 5.448], [0.022, 1.376, 7.685], [2.077, 3.007, 7.594], [2.076, 4.335, 5.422], [0.023, 5.902, 1.091], [0.043, 7.347, 3.199], [1.934, 9.015, 3.063], [2.075, 10.484, 1.129], [0.071, 5.93, 5.444], [0.009, 7.313, 7.709], [2.084, 8.943, 7.824], [2.035, 10.366, 5.438], [4.114, 11.874, 1.144], [4.19, 1.548, 3.206], [6.312, 2.961, 3.254], [6.399, 4.376, 1.137], [4.254, 0.135, 5.445], [4.182, 1.436, 7.744], [6.325, 2.95, 7.679], [6.332, 4.342, 5.43], [4.223, 5.81, 1.021], [4.122, 7.409, 3.273], [6.353, 9.024, 3.256], [6.308, 10.53, 1.055], [4.144, 5.816, 5.549], [4.206, 7.38, 7.668], [6.329, 8.949, 7.668], [6.37, 10.455, 5.496], [0.069, 0.034, 9.866], [0.018, 1.501, 11.998], [2.096, 3.016, 12.081], [2.038, 4.356, 9.874], [8.313, 0.191, 14.193], [0.022, 1.376, 16.429], [2.077, 3.007, 16.339], [2.076, 4.335, 14.166], [0.023, 5.902, 9.835], [0.043, 7.347, 11.943], [1.934, 9.015, 11.807], [2.075, 10.484, 9.874], [0.071, 5.93, 14.189], [0.009, 7.313, 16.453], [2.084, 8.943, 16.568], [2.035, 10.366, 14.183], [4.114, 11.874, 9.889], [4.19, 1.548, 11.951], [6.312, 2.961, 11.998], [6.399, 4.376, 9.882], [4.254, 0.135, 14.189], [4.182, 1.436, 16.488], [6.325, 2.95, 16.424], [6.332, 4.342, 14.175], [4.223, 5.81, 9.765], [4.122, 7.409, 12.018], [6.353, 9.024, 12.0], [6.308, 10.53, 9.799], [4.144, 5.816, 14.294], [4.206, 7.38, 16.413], [6.329, 8.949, 16.413], [6.37, 10.455, 14.241], [0.011, 11.741, 18.42], [0.014, 1.513, 20.626], [2.226, 2.966, 20.645], [2.134, 4.48, 18.508], [0.002, 11.759, 22.655], [0.021, 1.488, 24.522], [2.118, 2.909, 24.529], [2.151, 4.483, 22.587], [8.395, 6.01, 18.615], [0.018, 7.505, 20.578], [2.125, 8.917, 20.572], [2.223, 10.317, 18.515], [0.096, 5.926, 22.503], [0.012, 7.503, 24.617], [2.214, 8.97, 24.611], [2.127, 10.403, 22.592], [4.177, 11.846, 18.518], [4.171, 1.412, 20.563], [6.157, 2.868, 20.557], [6.263, 4.465, 18.504], [4.194, 11.84, 22.581], [4.186, 1.42, 24.612], [6.289, 2.818, 24.601], [6.261, 4.481, 22.582], [4.198, 6.114, 18.491], [4.183, 7.483, 20.579], [6.273, 8.903, 20.587], [6.17, 10.318, 18.512], [4.118, 6.02, 22.597], [4.18, 7.493, 24.589], [6.177, 8.953, 24.593], [6.268, 10.408, 22.591], [0.011, 11.741, 26.576], [0.014, 1.513, 28.783], [2.226, 2.966, 28.801], [2.134, 4.48, 26.665], [0.002, 11.759, 30.811], [0.021, 1.488, 32.678], [2.118, 2.909, 32.686], [2.151, 4.483, 30.743], [8.395, 6.01, 26.771], [0.018, 7.505, 28.734], [2.125, 8.917, 28.728], [2.223, 10.317, 26.671], [0.096, 5.926, 30.66], [0.012, 7.503, 32.774], [2.214, 8.97, 32.768], [2.127, 10.403, 30.749], [4.177, 11.846, 26.674], [4.171, 1.412, 28.719], [6.157, 2.868, 28.714], [6.263, 4.465, 26.66], [4.194, 11.84, 30.737], [4.186, 1.42, 32.769], [6.289, 2.818, 32.758], [6.261, 4.481, 30.738], [4.198, 6.114, 26.647], [4.183, 7.483, 28.735], [6.273, 8.903, 28.743], [6.17, 10.318, 26.668], [4.118, 6.02, 30.753], [4.18, 7.493, 32.745], [6.177, 8.953, 32.749], [6.268, 10.408, 30.748]]}, "superlattice_after_relaxing": {"cell_A": [[8.396, 0.0, 0.0], [0.0, 11.874, 0.0], [0.0, 0.0, 33.802]], "symbols": ["Mg", "Se", "Mg", "Se", "Mg", "Se", "Cd", "S", "Mg", "Se", "Mg", "S", "Cd", "Se", "Cd", "Te", "Mg", "Se", "Mg", "Se", "Cd", "Se", "Cd", "Se", "Cd", "Te", "Hg", "Se", "Cd", "Se", "Cd", "Se", "Mg", "Se", "Mg", "Se", "Mg", "Se", "Cd", "S", "Mg", "Se", "Mg", "S", "Cd", "Se", "Cd", "Te", "Mg", "Se", "Mg", "Se", "Cd", "Se", "Cd", "Se", "Cd", "Te", "Hg", "Se", "Cd", "Se", "Cd", "Se", "In", "Sb", "Ga", "Sb", "Ga", "As", "Ga", "As", "Ga", "As", "Ga", "As", "Ga", "Sb", "Ga", "As", "Ga", "As", "Ga", "Sb", "Ga", "As", "Ga", "Sb", "Ga", "As", "Ga", "As", "Ga", "As", "Ga", "As", "In", "Sb", "Ga", "Sb", "Ga", "As", "Ga", "As", "Ga", "As", "Ga", "As", "Ga", "Sb", "Ga", "As", "Ga", "As", "Ga", "Sb", "Ga", "As", "Ga", "Sb", "Ga", "As", "Ga", "As", "Ga", "As", "Ga", "As"], "positions_A": [[0.089, -0.049, 1.087], [0.017, 1.366, 3.244], [2.106, 2.864, 3.296], [2.088, 4.199, 1.044], [8.322, 0.018, 5.406], [0.03, 1.217, 7.625], [2.085, 2.857, 7.549], [2.084, 4.188, 5.37], [-0.002, 5.693, 1.148], [0.054, 7.188, 3.208], [1.957, 8.843, 2.914], [2.101, 10.364, 0.975], [0.077, 5.785, 5.458], [0.009, 7.173, 7.706], [2.09, 8.798, 7.735], [2.031, 10.182, 5.315], [4.107, 11.825, 1.05], [4.184, 1.386, 3.186], [6.294, 2.798, 3.236], [6.315, 4.191, 1.078], [4.246, -0.045, 5.414], [4.185, 1.271, 7.701], [6.328, 2.792, 7.624], [6.334, 4.199, 5.383], [4.213, 5.821, 0.789], [4.129, 7.225, 3.197], [6.344, 8.864, 3.146], [6.294, 10.428, 0.937], [4.148, 5.681, 5.511], [4.21, 7.23, 7.638], [6.33, 8.809, 7.608], [6.375, 10.287, 5.407], [0.084, -0.129, 9.796], [0.024, 1.349, 11.904], [2.098, 2.861, 12.01], [2.032, 4.219, 9.821], [8.306, 0.041, 14.083], [0.003, 1.341, 16.263], [2.111, 2.961, 16.347], [2.083, 4.175, 14.085], [0.009, 5.764, 9.831], [0.06, 7.206, 11.937], [1.946, 8.878, 11.742], [2.089, 10.328, 9.798], [0.074, 5.766, 14.193], [-0.014, 7.263, 16.435], [2.124, 8.843, 16.536], [2.021, 10.223, 14.116], [4.125, 11.717, 9.844], [4.186, 1.378, 11.921], [6.309, 2.784, 11.901], [6.389, 4.233, 9.816], [4.248, -0.031, 14.181], [4.201, 1.283, 16.521], [6.291, 2.942, 16.371], [6.333, 4.193, 14.037], [4.215, 5.687, 9.767], [4.122, 7.267, 12.036], [6.36, 8.875, 11.964], [6.317, 10.377, 9.752], [4.15, 5.641, 14.312], [4.223, 7.243, 16.443], [6.283, 8.926, 16.473], [6.372, 10.311, 14.21], [0.009, 11.795, 18.509], [0.016, 1.673, 20.637], [2.22, 3.128, 20.678], [2.126, 4.63, 18.543], [0.002, 11.92, 22.684], [0.019, 1.641, 24.563], [2.113, 3.058, 24.587], [2.15, 4.625, 22.637], [8.398, 6.137, 18.66], [0.021, 7.673, 20.592], [2.118, 9.085, 20.672], [2.216, 10.403, 18.609], [0.095, 6.065, 22.51], [0.013, 7.645, 24.634], [2.21, 9.123, 24.676], [2.128, 10.566, 22.672], [4.185, 11.866, 18.664], [4.171, 1.571, 20.594], [6.163, 3.027, 20.578], [6.279, 4.626, 18.528], [4.197, 12.001, 22.624], [4.186, 1.578, 24.652], [6.291, 2.972, 24.664], [6.259, 4.62, 22.628], [4.206, 6.177, 18.68], [4.182, 7.66, 20.66], [6.283, 9.057, 20.683], [6.18, 10.412, 18.62], [4.117, 6.164, 22.648], [4.179, 7.644, 24.632], [6.18, 9.102, 24.65], [6.269, 10.566, 22.664], [0.008, 11.909, 26.637], [0.005, 1.669, 28.863], [2.222, 3.117, 28.88], [2.131, 4.622, 26.728], [-0.0, 11.919, 30.9], [0.037, 1.541, 32.847], [2.093, 2.955, 32.676], [2.141, 4.647, 30.824], [8.394, 6.154, 26.794], [0.015, 7.652, 28.751], [2.122, 9.062, 28.767], [2.218, 10.478, 26.726], [0.097, 6.099, 30.692], [0.018, 7.547, 32.876], [2.15, 9.072, 32.73], [2.121, 10.564, 30.778], [4.178, 12.001, 26.707], [4.17, 1.564, 28.748], [6.149, 3.035, 28.821], [6.262, 4.608, 26.736], [4.193, 12.007, 30.765], [4.168, 1.553, 32.776], [6.31, 2.845, 32.785], [6.263, 4.648, 30.864], [4.196, 6.252, 26.675], [4.184, 7.628, 28.741], [6.272, 9.052, 28.766], [6.171, 10.475, 26.71], [4.11, 6.2, 30.768], [4.168, 7.662, 32.74], [6.234, 9.01, 32.663], [6.271, 10.563, 30.76]]}, "run_times": ["r²SCAN+rVV10 relaxation of a strained layer in VASP, 2 runs (32 atoms): 1,284 to 2,912 s each on 16 vCPUs (AMD EPYC).", "r²SCAN and HSE06 levels of a strained layer in VASP, 2 runs (32 atoms): 1,376 to 2,311 s each on 16 vCPUs (AMD EPYC, Intel Xeon).", "r²SCAN levels of a strained layer, without and with spin–orbit coupling, in VASP, 2 runs (32 atoms): 591 to 604 s each on 16 vCPUs (AMD EPYC).", "r²SCAN relaxation of the superlattice in VASP (128 atoms): 1,987 s on 60 vCPUs (AMD EPYC)."]}